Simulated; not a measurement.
{"formula": "GaAs", "space_group": "F-43m", "property": "point defect", "of": {"defect": "Au on Ga's site"}, "method": {"name": "r²SCAN supercell at one k-point, searched from several starting structures in PBEsol, corrected for its size, and set against HSE06's band edges, with the energies of the states that are stable or nearly so from a larger supercell of 128 atoms", "program": "VASP 6.6.1, with our DFT code for the band edges and the permittivity, and pydefect 0.10.1 for the correction", "known_error": "Twenty-nine levels of Ti to Cu, nearly all in tetrahedral semiconductors, were 0.2 eV from measured ones on average, but both in gaps of over 3.5 eV were 0.8 too high; formation energies were 0.5 eV off for Schottky and Frenkel pairs, nearly all in halides, and a like calculation of neutral oxygen vacancies was 0.8 eV off; those tests had no larger supercell and no 4d or 5d guest."}, "notes": ["Each charge's spin was chosen at a k-point that splits degenerate levels, and in PBEsol unless another came close there, so a higher one may be the true one. An electron that might trap itself beside it wasn't sought. Only the nearest neighbours are listed, so longer bonds may be left out.", "Spin–orbit coupling is left out, though it is strong in the 5d shell of Au, so any level or spin that involves that shell is less sure."], "caution": "Some of these results are doubtful; see the notes after them.", "structure": {"cell": {"a": 5.666}, "sites": [["Ga", "4a", 0, 0, 0], ["As", "4c", 0.25, 0.25, 0.25]], "relaxed_in": "r²SCAN", "starting_structure": "a measured one from the Crystallography Open Database"}, "values": {"host_band_gap_eV": 1.35, "stable_charges": [0, -1, -2], "transition_levels": [{"charges": "0/-1", "above_valence_band_eV": 0.46, "below_conduction_band_eV": 0.9}, {"charges": "-1/-2", "above_valence_band_eV": 0.92, "below_conduction_band_eV": 0.43}], "formation_energy_with_fermi_level_at_valence_band_top_eV": {"0": 1.42, "-1": 1.87, "-2": 2.79}, "formation_energy_with_fermi_level_in_mid_gap_eV": 1.2, "growth_for_these_energies": {"favours_the_defect": "most", "chemical_potentials_from_elements_at_0_K_eV": {"Au": 0.0, "Ga": -0.83}, "in_equilibrium_with": ["elemental Au", "solid Au₂As₃ (structure by analogy)"]}, "unpaired_electrons": {"0": null, "-1": 1, "-2": 0}, "capture_of_a_carrier": {"charge_before": 0, "captures": "electron", "zero_phonon_line_eV": 0.9, "relaxation_energy_eV": 0.17, "mean_phonon_energy_meV": 22, "huang_rhys_factor": 7.6, "classical_barrier_to_nonradiative_capture_eV": 0.79, "emission_peak_if_radiative_eV": 0.73, "emission_width_at_300_K_eV": 0.23}}, "measured": ["Measured on GaAs (F-43m): defect level above the valence band 0.397 eV (for Au, acceptor, substitutional, DLTS).", "Measured on GaAs (F-43m): defect level above the valence band 0.05 eV (for Au, acceptor, Hall effect)."], "ground_state": {"method": "r²SCAN", "program": "our DFT code", "energy_above_hull_meV_per_atom": 0, "magnetic_order": "none"}, "notes_on_the_results": {"notes": ["Charges from +2 to −2 were calculated, in a supercell of 54 atoms whose images lie 12.0 Å apart. There, at one mean-value k-point, away from Γ, VASP relaxed 15 defect structures with PBEsol, and then, with r²SCAN, the best at each charge that the defect held. A relaxation stops, often at its first step in the second functional, once it is predicted to gain under 4 meV more in the first or 8 meV in the second, and that gain is counted. One that runs out of steps may have up to 50 meV left. The size correction (after Kumagai and Oba) uses a static permittivity of 13.6.", "Aligned by the mean electrostatic potential, HSE06's valence-band top lies 0.16 eV below r²SCAN's, and its conduction-band bottom 0.25 eV above r²SCAN's, whose gap is 0.94 eV with the supercell's settings. Unless it is said below, a deep level stays put while those edges move, so its depth changes by that edge's shift.", "With r²SCAN, VASP also relaxed the states that are stable or nearly so in a larger supercell, of 128 atoms whose images lie 16.0 Å apart, and corrected them likewise. That changed their energies by +0.07 eV at +1, +0.03 eV at 0, +0.08 eV at −1 and −0.06 eV at −2. The results include those changes, while the structures, the relaxation that follows a capture and any other state's energy are the first cell's. Counting from the valence-band top, the first cell alone gave (0/−1) at 0.40 eV; (−1/−2) at 1.06 eV. A still larger cell might move (−1/−2) by up to as much again, either way.", "No positive state was found to be stable in the gap (though the crossing (+1/0) lies only 0.14 eV inside the valence band).", "At a charge of 0, with two unpaired electrons and 52% of the atoms' spin on one Au and two As, it has 4 As at 2.47 to 2.56 Å, where Ga had 4 As at 2.45 Å. At a charge of −1, with one unpaired electron and 60% of the atoms' spin on one Au and two As, it has 4 As at 2.48 to 2.52 Å, where Ga had 4 As at 2.45 Å. At a charge of −2, it has 4 As at 2.47 to 2.50 Å, where Ga had 4 As at 2.45 Å.", "At a charge of 0 the defect can capture an electron from the conduction-band bottom, which frees 0.90 eV. The atoms then move, by 2.8 amu^½ Å in mass-weighted distance, and give 0.17 eV to phonons, so the emission peaks at 0.73 eV. Of that relaxation, 0.03 eV is the correction for the cell's size, mostly for the ions' polarisation beyond it. The motion and its forces are only those within the cell. By the forces that set off that motion, the phonons' mean energy is 22 meV, and so the Huang–Rhys factor is 7.6. That makes the band 0.14 eV wide at half its height in the cold, and 0.23 eV at 300 K. The two states' parabolas cross 0.79 eV up, which is the classical barrier to capture without light. Any error in HSE06's gap passes into these energies. Stiff modes rule the phonons' mean energy, so the Huang–Rhys factor is a lower bound. This isn't the light of a transition within Au's own d or f shells, which wasn't calculated. In our tests in GaN, this method's emission peaks were 0.15 to 0.9 eV too low.", "Where Au has a partly filled d or f shell, its levels are less sure, since r²SCAN misplaces such a shell. The spin isn't settled, since in the first supercell, with no unpaired electrons the charge of 0 lies only about 0.15 eV higher than with two.", "These numbers aren't settled, and are only for information. With the Fermi level at the valence-band top, the formation energy came out at 1.75 eV at a charge of +2 and 1.56 eV at +1.", "The functionals r²SCAN, HSE06 and DD-RSH-CAM agree that this defect can turn negative (an acceptor level), and that it is stable at a charge of 0, −1 and −2. A level counts here however deep it is, and needn't dope the crystal. Further charges may be stable in HSE06 and DD-RSH-CAM. Of the levels that can be compared, (−1/−2) differs most: r²SCAN, HSE06 and DD-RSH-CAM put it 68%, 70% and 63% of the way up their gaps, and differ by 7% of the gap. These results aren't independent: each hybrid starts from r²SCAN's structures and spins and tries no other charge, and r²SCAN takes HSE06's band edges.", "Across a series of dopants on Ga's site in this crystal, r²SCAN, HSE06 and DD-RSH-CAM mostly agree on the trend of the levels that all three give as values. Among 19 dopants, 142 pairs of those levels have the same charges and lie at least 5% of the gap apart in some functional, and all three put 128 of these pairs in the same order. That leaves out any level that one of them doesn't settle, on which they may agree less. On whether a dopant can turn positive, negative, both or neither anywhere in the gap, they agree for 26 of the 29 whose stable charges all three give.", "The remaining notes are on the crystal's structure and ground state.", "At its size, the gap in r²SCAN is typically 20 to 40% too narrow, by our tests, and can be under half the real one."]}, "run_times": {"this_property": ["Our DFT code, r²SCAN single point (2 atoms, 6×6×6 k-mesh): 3 s on 4 vCPUs (AMD EPYC).", "Our DFT code, HSE06 single point with band energies (2 atoms, 7×7×7 k-mesh, bands at 1 k-point): 8 s on 16 vCPUs (AMD EPYC).", "Our DFT code, r²SCAN single point with band energies (2 atoms, 7×7×7 k-mesh, bands at 4 k-points): 4 s on 4 vCPUs (AMD EPYC).", "Our DFT code, r²SCAN DFPT Γ-point phonons, permittivity and Born charges with their ground state (2 atoms, 8×8×8 k-mesh, further k-points of its own for the field's response): 16 s on 4 vCPUs (Intel Xeon).", "pydefect, finite-size charge corrections, 20 runs: 2 to 3 s each on 4 vCPUs, summing to 42 s.", "Its runs, timed or not, include those on the perfect crystal, and any on an element, but not those behind its hull of competing phases."]}}